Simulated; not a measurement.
{"film": "amorphous In–Ga–Zn oxide (In:Ga:Zn = 3:1:1)", "defect": "one added H", "series": "Added H atoms in amorphous In–Ga–Zn oxide (In:Ga:Zn = 3:1:1), from site to site", "method": "Plane-wave PAW DFT in our DFT code, at the one k-point (¼, ¼, ¼) and at the film's own fixed lattice. r²SCAN found the structures, with the middle of a smooth cutoff at 330 eV in the searches and then at 540 eV. HSE06, DD-PBE0 and HISS are single points at those structures, at 510 eV. DD-PBE0 has 1/ε∞ = 0.26 of exact exchange, by the film's calculated ε∞, and HISS is a double range-separated hybrid. An even number of electrons was relaxed without spin, and then tested for a lower magnetic state in r²SCAN, but in the hybrids only at saddles with a narrow gap. \"HSE06, relaxed\" is no single point, but has each structure converged again in HSE06. At each charge DFT relaxed starting structures about the site, and for a full shell that stayed there a learned potential proposed more. The lowest form at the site was taken, which needn't be the lowest in the cell. Where hops were searched, it then settled, step by step, into any lower minimum that it reaches with its electrons kept, either over less than 0.2 eV or, if that minimum is no hop away, by a way no higher than its lowest hop. Values are for the settled form unless they say otherwise. H was searched throughout one sphere, of radius 3.5 Å about an O, so its forms lie at different places. At +1 it's a hydroxyl. At −1 it was searched as H⁻ on metal, and separately as a hydroxyl beside two electrons that metals trap within 4.2 Å of the H, and a level takes the lower of those in each method unless it says otherwise. That second search mostly began by drawing two metals together as the O between them made way. It had no learned potential, hops or settling, so how fast its form arises is unknown, and charge 0 wasn't started from it. A formation energy has the Fermi level at the conduction edge, counts O from ½O₂ and H from ½H₂ at rest, and has Kumagai and Oba's correction for a charge's images. A level (q/q′) is the Fermi level at which those charges tie. Levels are counted from the same method's conduction edge in the perfect cell, with its atoms at rest, so a negative one is in the gap and a positive one in the band. That edge is at Γ, from a 2×2×2 mesh. Electrons that spread over more than a quarter of the atoms are the band's, and give no value. Atoms' shares and charges, lengths and harmonic wavenumbers are r²SCAN's. A free energy adds the ideal gas and three modes for each atom that comes or goes, and no other change in the film's vibrations or edges. To see whether the glass itself had relaxed, each full shell's form was undone, with any missing O put back in the best of up to 25 holes. A form one hop away wasn't, and may include such a gain. It's the end of one of the lowest few hops, and others may end lower. In, Ga and Zn count as bonded to O within 2.65, 2.35 and 2.5 Å, and to H within 2.45, 2.2 and 2.25. A bond to O is broken or made if it passes that by 0.15 Å on both sides. Coordinates are in Å from the O, the vacant site, the H or the middle of two H.", "film's_making": "The film is modelled by 8 cubic, periodic and stoichiometric cells of 168 atoms, with no surface and no hydrogen of their own. A learned potential cooled each from a melt, at 10 K/ps from 1,900 to 700 K, at no pressure. r²SCAN relaxed the cells to zero pressure, though a cube keeps a shear stress of about 1 GPa, and aged them: it put a vacancy (neutral, and +2) or a proton at each O, or a hydride beside each metal atom, relaxed, undid that and relaxed again, and kept any form that was over 0.04 eV lower with no O–O or metal–metal bond. A wider search can still find lower ones. A sputtered or ALD film isn't made so, and its structure may differ.", "known_errors": "At 34 sites r²SCAN's search was repeated with twice the effort and another seed. Of their 60 forms, 49 kept their energy within 0.05 eV. Seven came out lower, by up to 0.4 eV (about 30% of r²SCAN's gap), and four higher, by up to 0.75. Forms in five compositions were relaxed again in cells eight times as large, in r²SCAN at the lower cutoff and with no new search. Some bare vacancies then gave their electrons to the band, and fell by 0.4 to 1.5 eV (30% of r²SCAN's gap or more), so the small cell can hold forms that a film wouldn't. They were all three neutral ones whose filled level lay within 0.3 eV of the conduction edge, three of 13 from there to 0.7, and seven of nine at +1 within 0.6, but none of 13 deeper forms. With electrons kept at the defect, 39 levels moved by 0.05 eV (root mean square; 4% of that gap), and 81 formation energies by 0.06, but 20 others, in which more than five atoms move over 0.5 Å, by 0.18 (15%). At the same structures, 16 r²SCAN levels differed in VASP by 0.04 eV, and 40 formation energies by 0.07 (root mean squares; 3 and 5% of the gap). From each method's conduction edge, 29 levels lay on average 0.57 eV higher in r²SCAN than in the RPA with G₀W₀'s edge, and 0.40 higher in HSE06 (19 and 14% of G₀W₀'s gap). DD-PBE0's and HISS's differed from the RPA's by 2 and 5% of it (root mean squares), though their gaps are 17% wider. Those tests were made before the hydroxyl was searched at −1. With about twice the starts its energy stayed within 0.05 eV at 17 of 24 sites, fell at six, by up to 0.3 eV (about 25% of r²SCAN's gap), and rose at one, by 0.4. A site then also starts from the whole cell's other minima, which lowered about one in eight, by a median of 0.3 eV and up to 1.2. Others may be missed by as much. In cells eight times as large, 20 forms with two electrons trapped beside one H were relaxed again too. Five of the nine whose filled level lay over r²SCAN's conduction edge or within 0.3 eV of it gave them to the band, but none of 11 deeper ones. With their electrons kept, their levels moved by 0.05 eV (root mean square; 3% of r²SCAN's gap). With the hydroxyl, 13 r²SCAN levels differed in VASP by 0.02 eV (2% of the gap), and 11 lay on average 0.57 eV over the RPA's, HSE06's 0.36 over, DD-PBE0's 0.04 under and HISS's 0.06 over (19, 12, 1 and 2% of G₀W₀'s gap). The correction for images puts its whole charge at the H, which by a model of two point charges lowers its level by about 0.02 eV.", "lab_check": "We found no measured thermodynamic level or formation energy of this defect in an amorphous film, so those and their trends with composition are unchecked. r²SCAN and HSE06 make H a shallow donor in crystalline ZnO, In₂O₃ and β-Ga₂O₃, as H or muonium is observed to be, while DD-PBE0 and HISS put its (+1/−1) level 0.3 eV under β-Ga₂O₃'s conduction edge. In dense amorphous InGaZnO₄ each method makes the lowest H⁺ stabler than the lowest H⁻ up to the conduction edge, in all eight cells, and in HSE06 no neutral atom was stable at any of 58 sites, as measured carriers and muons imply. A hydroxyl beside two trapped electrons, which was searched after that check, is stabler than the cell's lowest H⁺ at the edge in one of them in DD-PBE0 and HISS, and in none in r²SCAN or HSE06. With no bar set, H⁻'s filled level there (at the 50 or so sites where it stood out from the valence band) was on average 27% shallower in HSE06 than a measured state that grows with H but may be OH's, and 3 to 6% deeper in HISS and DD-PBE0. Five of hydrogen's harmonic wavenumbers in crystalline ZnO and In₂O₃ were 5.3% from measured ones in r²SCAN (root mean square, with the stretches' anharmonicity taken out), which just misses our bar of 5%. HSE06's gap of amorphous InGaZnO₄ is 21% under measured ones, and DD-PBE0's and HISS's are 8 to 9% over.", "cell": {"atoms": "In42 Ga14 Zn14 O98", "side_Å": 12.91, "film's_density_g/cm³": 6.27}, "site": "cell 2, site 160, an O that was chosen at random, apart from its cell's others", "cell's_gap_eV": {"r²SCAN": 1.07, "HSE06": 2.12, "DD-PBE0": 2.9, "HISS": 3.01, "HSE06, relaxed": 2.19}, "calculated_static_permittivity_in_the_correction": 13.9, "charges": [{"charge": "+1", "starting_structures": "57, of which 14 went to another place or bonding", "hydrogen_is": "a hydroxyl", "hydrogen": [{"nearest_O_Å": 0.969, "next_O_Å": 2.37, "between_those_O_Å": 2.78, "nearest_O's_metals": "In at 2.14 Å (6 O), In at 2.34 Å (6 O), In at 2.43 Å (5 O)", "Bader_charge_e": 0.59}], "from_the_chosen_site_Å": 2.57, "film's_change": {"furthest_move": "O by 1.60 Å", "move_over_0.5_Å": "5 O", "bonds_broken": "3 In–O, 1 Ga–O and 1 Zn–O", "bonds_made": "2 In–O and 1 Ga–O"}, "atoms_within_3.5_Å_xyz": "H 0.00 0.00 0.00; O -0.46 0.34 0.78; O -0.98 1.17 -1.81; O 1.98 1.19 -0.54; In 1.00 1.60 1.71; In -2.03 1.92 -0.19; In -1.88 -1.09 1.98; O 0.31 -1.73 -2.50; In 0.92 1.72 -2.39; In -1.43 -0.70 -2.69; O -3.22 0.50 0.79; O 1.23 -0.08 3.16", "H's_wavenumbers_cm⁻¹": [3705, 898, 676], "formation_energy_eV": {"r²SCAN": -1.27, "HSE06": -1.08, "DD-PBE0": -0.75, "HISS": -0.66, "HSE06, relaxed": -1.03}, "of_which_the_images'_correction_in_r²SCAN_eV": 0.09, "to_add_for_a_free_energy_eV": {"for its H, against 0.05 bar of H₂": {"100 °C": 0.44}}}, {"charge": "0", "searched_without": "any start from the hydroxyl beside trapped electrons, which with one electron may be a form too, and the lowest", "starting_structures": "2, of which 1 trapped their charge elsewhere in the film and 1 gave electrons to the conduction band", "no_form": "r²SCAN found none here, and the hybrids weren't tried."}, {"charge": "−1", "searched_as": "H⁻ on metal", "starting_structures": "45, of which 3 went to another place or bonding and 8 gave electrons to the conduction band", "hydrogen_is": "H on metal", "hydrogen": [{"nearest_O_Å": 2.616, "its_metals": "In at 1.74 Å (5 O), In at 2.14 Å (4 O)", "Bader_charge_e": -0.39}], "from_the_chosen_site_Å": 2.84, "film's_change": {"furthest_move": "O by 2.65 Å", "move_over_0.5_Å": "3 O and 2 In", "bonds_broken": "5 In–O", "bonds_made": "2 In–O"}, "atoms_within_3.5_Å_xyz": "H 0.00 0.00 0.00; In 1.53 0.52 0.66; In -1.64 0.91 -1.02; O -0.55 0.09 -2.56; O -1.28 2.35 0.44; O -2.64 -0.64 -0.06; O 2.56 0.26 -1.38; O -1.40 -0.92 2.43; O 1.61 -1.17 2.29; In -1.25 -2.60 1.13; O 0.58 -3.15 0.16; O 1.85 2.72 0.07; O 1.33 1.68 2.69", "H's_wavenumbers_cm⁻¹": [1718, 668, 589], "formation_energy_eV": {"r²SCAN": 1.07, "HSE06": 1.03, "DD-PBE0": 0.7, "HISS": 0.8, "HSE06, relaxed": 0.99}, "of_which_the_images'_correction_in_r²SCAN_eV": 0.11, "a_lower_form_one_hop_away": {"hop": "from H on metal to a hydroxyl", "barrier_in_r²SCAN_eV": 1.0, "formation_energy_eV": {"r²SCAN": 0.25, "HSE06": 0.17, "DD-PBE0": -0.1, "HISS": 0.14, "HSE06, relaxed": 0.06}}, "to_add_for_a_free_energy_eV": {"for its H, against 0.05 bar of H₂": {"100 °C": 0.3}}}, {"charge": "−1", "searched_as": "a hydroxyl beside two trapped electrons", "starting_structures": "97, of which 59 gave electrons to the conduction band, 6 went to another place or bonding and 2 trapped their charge elsewhere in the film", "hydrogen_is": "a hydroxyl", "hydrogen": [{"nearest_O_Å": 0.968, "next_O_Å": 2.78, "between_those_O_Å": 3.71, "nearest_O's_metals": "In at 2.25 Å (6 O), In at 2.37 Å (6 O)", "Bader_charge_e": 0.54}], "trapped_electrons": {"of_the_highest_filled_level": "In with 5 O has 22% (and gains 0.65 e), In with 4 O has 5% (and gains 0.15 e)", "closest_of_those_metals": "In–In at 3.38 Å, against 3.45 in the perfect film"}, "from_the_chosen_site_Å": 2.98, "film's_change": {"furthest_move": "O by 1.94 Å", "move_over_0.5_Å": "1 O", "bonds_broken": "2 In–O", "bonds_made": "1 In–O"}, "atoms_within_3.5_Å_xyz": "H 0.00 0.00 0.00; O -0.83 -0.49 -0.08; In -1.91 -0.46 1.90; In -1.51 0.06 -2.28; O 1.95 1.95 -0.38; O -1.15 2.03 -1.63; In 0.76 2.35 1.75; In 0.83 2.26 -2.22; O 0.35 0.24 -3.29; In -2.12 2.73 0.01", "H's_wavenumbers_cm⁻¹": [3704, 925, 409], "trapped_electrons'_Kohn–Sham_level_eV": {"r²SCAN": 0.39, "HSE06": 0.14, "DD-PBE0": -0.48, "HISS": -0.03, "HSE06, relaxed": -0.35}, "formation_energy_eV": {"r²SCAN": 0.49, "HSE06": 0.46, "DD-PBE0": 0.19, "HISS": 0.51, "HSE06, relaxed": 0.33}, "of_which_the_images'_correction_in_r²SCAN_eV": 0.07, "relaxed_at_+1,_in_r²SCAN_at_the_lower_cutoff": {"over_the_form_given_at_+1_eV": 0.77, "film's_furthest_atom_from_its_first_place_Å": 1.91}}], "level_(+1/−1)_from_the_conduction_edge_eV": {"r²SCAN": 0.88, "HSE06": 0.77, "DD-PBE0": 0.47, "HISS": 0.59, "HSE06, relaxed": 0.68}, "that_level_with_each_form_at_−1_eV": {"searched as H⁻ on metal": {"r²SCAN": 1.17, "HSE06": 1.06, "DD-PBE0": 0.72, "HISS": 0.73, "HSE06, relaxed": 1.01}, "searched as a hydroxyl beside two trapped electrons": {"r²SCAN": 0.88, "HSE06": 0.77, "DD-PBE0": 0.47, "HISS": 0.59, "HSE06, relaxed": 0.68}}, "that_level_with_the_lower_forms_one_hop_away_eV": {"r²SCAN": 0.76, "HSE06": 0.63, "DD-PBE0": 0.32, "HISS": 0.4, "HSE06, relaxed": 0.55}, "stable_charge_at_the_conduction_edge,_before_any_hop": {"r²SCAN": "+1", "HSE06": "+1", "DD-PBE0": "+1", "HISS": "+1", "HSE06, relaxed": "+1"}, "those_methods_agree_on_it": true, "notes": ["In the first form at −1, the film doesn't go back once the defect is undone, but in r²SCAN stays 0.81 eV over where it began.", "In the second form at −1, in r²SCAN, HSE06 and HISS, the highest filled level lies over the conduction edge or within 0.3 eV of it, so in a larger cell the band may take its electrons."], "note_on_the_runs": "A run of rough relaxations has up to four, with the time of all and the steps of the longest.", "run_times": ["rough r²SCAN relaxations of a search, in our DFT code, 33 runs (168 to 169 atoms): 62 to 480 s each on 8 vCPUs (AMD EPYC, Intel Xeon).", "relaxations with a learned potential, and not DFT, 2 runs (169 atoms): 8 to 9 s each on one shared H100.", "r²SCAN relaxation and single point, in our DFT code, 5 runs (168 to 169 atoms): 259 to 329 s each on 8 vCPUs (AMD EPYC).", "single points in HSE06, DD-PBE0, HISS, with the search for lower states, in our DFT code, 3 runs (168 to 169 atoms): 48 to 60 s each on one H200.", "HSE06 relaxation and single point, in our DFT code, 3 runs (168 to 169 atoms): 27 to 32 s each on one H200.", "r²SCAN force constants by finite differences, in our DFT code, 3 runs (169 atoms): 277 to 549 s each on 8 vCPUs (AMD EPYC).", "the molecule H₂ in each method, in our DFT code (2 atoms): 46 s on one H200.", "rough r²SCAN relaxations of a search, in our DFT code, 28 runs (168 to 169 atoms): 108 to 2,529 s each on 4 vCPUs (AMD EPYC, Intel Xeon).", "single points in HSE06, DD-PBE0, HISS, with the search for lower states, in our DFT code (169 atoms): 43 s on one H100.", "HSE06 relaxation and single point, in our DFT code (169 atoms): 39 s on one H100.", "r²SCAN relaxation and single point, in our DFT code (168 atoms): 20 s on one H200.", "single points in r²SCAN, HSE06, DD-PBE0, HISS, with the search for lower states, in our DFT code (168 atoms): 138 s on one H200.", "single points in HSE06, with the search for lower states, in our DFT code (168 atoms): 41 s on one H200."]}